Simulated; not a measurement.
{"formula": "TlWF6", "space_group": "P-1", "property": "a calculation that gave no result", "of": {"calculation": "magnetocrystalline anisotropy", "settings": {"functional": "r2SCAN", "self-consistent": false}}, "method": {"name": "magnetocrystalline anisotropy, for the crystal as relaxed in r²SCAN+U (U = 3 eV on W)", "program": "dft"}, "notes": ["The remaining notes are on the crystal's structure and ground state.", "The gap in r²SCAN+U may be too narrow, but a U on Mo or W can also open a gap in a crystal that is really a metal.", "The magnetic orders were compared without spin–orbit coupling, which is strong on W, and can change which is lowest.", "r²SCAN+U can choose the wrong magnetic order, or give one to a crystal that really has none.", "A U can give moments to a compound with one d electron that really has none, as it does the metal SrVO₃, and VO₂, whose ions really pair.", "With a U, an order of the d orbitals can distort a crystal far more than it really does."], "caution": "The crystal's structure or ground state is in some doubt; see the notes after the results.", "structure": {"cell": {"a": 4.935, "b": 5.145, "c": 5.18, "alpha": 96.47, "beta": 96.01, "gamma": 96.83}, "sites": [["Tl", "1a", 0, 0, 0], ["W", "1h", 0.5, 0.5, 0.5], ["F", "2i", 0.185, 0.583, 0.2986], ["F", "2i", 0.3062, 0.1861, 0.5828], ["F", "2i", 0.4356, 0.7079, 0.8134]], "relaxed_in": "r²SCAN+U (U = 3 eV on W)", "starting_structure": "a calculated one, made by putting other elements into a structure from the Materials Project or the Crystallography Open Database and relaxing it with the learned potential PET-OMat"}, "ground_state": {"method": "r²SCAN+U", "program": "dft", "energy_above_hull_meV_per_atom": 0, "magnetic_order": "ferromagnetic", "kind_of_order_is_decided_in_this_method": false}, "notes_on_the_results": {"notes": ["The anisotropy is not settled, since second variation couldn't be solved, and self-consistent runs alone aren't made for an order of so low a symmetry. The finest k-mesh has 126 points, with a smearing of 0.05 eV.", "The remaining notes are on the crystal's structure and ground state.", "The crystal's relaxation began in space group R-3 with 8 atoms in the primitive cell, and didn't keep that symmetry.", "The magnetic order is undecided, since the lowest states are too close to rank with confidence.", "The gap depends on the order: in r²SCAN+U and on the same k-points, another state, with opposed spins and no net moment, has a gap that is 0.07 eV wider."]}, "run_times": {"this_calculation": ["r²SCAN single point with force-theorem magnetic anisotropy, stopped by an error (8 atoms, 90 k-points, spin-polarised): 22 s on 16 vCPUs (Intel Xeon).", "r²SCAN single point, 2 runs (8 atoms, spin-polarised): 67 s (90 k-points) and 83 s (126 k-points) on 4 vCPUs (Intel Xeon).", "pymatgen, Ewald sums of magnetic dipoles: 2 s on 4 vCPUs (AMD EPYC).", "Together these used 16 vCPU-minutes."]}}